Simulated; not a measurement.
{"formula": "Ti2ZnO", "space_group": "Cmcm", "property": "electron–phonon coupling and superconductivity", "method": {"name": "An attempt at harmonic phonons and their coupling to the electrons by linear response in r²SCAN, without spin–orbit coupling, and then at the isotropic Eliashberg equations, with an assumed μ* of 0.13, the conventional value (arXiv:cond-mat/9604124), which we take at the phonons' root mean square energy", "program": "dft", "known_error": "In our tests, several metals that have been made had an imaginary phonon in PBEsol, and of the 48 that didn't, three had one in r²SCAN."}, "notes": ["Spin fluctuations are left out, and if they are strong here they would lower the transition, or remove it."], "caution": "The crystal's structure or ground state is in some doubt; see the notes after the results.", "values": {"electron_phonon_coupling_lambda": null, "superconducting_temperature_K": null}, "structure": {"cell": {"a": 2.912, "b": 16.799, "c": 4.092}, "sites": [["Ti", "4c", 0, 0.1093, 0.25], ["Ti", "4c", 0, 0.2999, 0.25], ["Zn", "4c", 0, 0.46, 0.25], ["O", "4c", 0, 0.7036, 0.25]], "relaxed_in": "r²SCAN", "starting_structure": "a calculated one, made by putting other elements into a structure from the Materials Project or the Crystallography Open Database and relaxing it with the learned potential PET-OMat"}, "ground_state": {"method": "r²SCAN", "program": "dft", "energy_above_hull_meV_per_atom": 97, "magnetic_order": "antiferromagnetic", "kind_of_order_is_decided_in_this_method": false}, "notes_on_the_results": {"notes": ["No value is given. The ground state has moments, which a run in PBEsol didn't keep, and this calculation is of the crystal without them.", "In r²SCAN it has an imaginary harmonic phonon, of 4.4i meV at q = (0, 1, 0) in the reciprocal axes of the cell that is given. The crystal may distort, or be held by its atoms' own motion, or the functional may be wrong. A mode this small can also come from too few k-points. In that phonon, O has 55% of the atoms' mean square displacement and Ti 45%. That displacement is 100% along c. Of the mean square motion between O and its nearest neighbours (Ti), 1% is along the bonds and the rest across them. There were 2 runs, in which the phonons' mesh, the k-points and the Fermi surface's mesh stood for supercells of the following widths. At 11, 33 and 89 Å, some phonons came out imaginary between the calculated wavevectors, and λ was 0.94. At 12, 37 and 98 Å, a calculated phonon was imaginary, at 4.4i meV. The last run that gave numbers is the one at 11, 33 and 89 Å. The run's numbers follow all the same. They may be far off.", "The DFT code relaxed the crystal again in r²SCAN, where its volume is 0.3% smaller. Linear response gave its harmonic phonons and their coupling to the electrons, on a mesh that stands for a supercell 11 Å wide. The electrons' smearing of 0.4 eV, with which the phonons were calculated, can hide a weak charge-density wave. For the sums over the Fermi surface, the phonons and their coupling were interpolated onto a much denser mesh.", "Coupling: λ = 0.94, with 0.82 states per eV per atom at r²SCAN's Fermi level. The density of states is averaged over much less than 0.1 eV, and a mean over that range differs from it. The phonons that couple have a logarithmic mean of 20.2 meV and a root mean square of 26.1 meV, so λ⟨ω²⟩ = 642 meV². That product goes inversely as the mass of the atoms that move, so it weighs light atoms most, and compares the strength of scattering only between crystals of like masses. The highest phonon is 69.7 meV.", "Phonons under 21.0 meV give half of λ. By wavevector, the 37% of the zone that couples most strongly gives half. The three lowest of the 24 branches give 28%. By the atoms that move, Ti gives 0.52, Zn gives 0.31 and O gives 0.11.", "Transition: the isotropic Eliashberg equations give 12.1 K with an assumed repulsion of μ* = 0.13 at the phonons' root mean square energy, 14.8 K with 0.10 and 9.7 K with 0.16. McMillan's formula gives 12.6 K, and Allen and Dynes's 13.3 K.", "The anisotropic equations, which let the gap vary over the Fermi surface as it can in a clean crystal, and follow the density of states away from the Fermi level, give 13.5 K. At a quarter of that temperature, the middle 90% of the states at the Fermi level have gaps of 1.84 to 2.87 meV, a spread of 48% of their mean.", "The coupling makes the electrons 1 + λ = 1.94 times as heavy, and with that their heat capacity over the temperature is γ = 14.94 mJ/(mol K²) per formula unit. The bands alone give a plasma energy of E = 2.7 eV and a Fermi speed of v = 0.21 × 10⁶ m/s, in the mean over directions. Without defects, the London penetration depth is then ħc√(1 + λ)/E = 101 nm. Mitrović's fit gives a superconducting gap of Δ = 1.98 meV for the isotropic transition, and so a coherence length of ħv/(πΔ(1 + λ)) = 11.3 nm.", "With an eighth of the points on the mesh for the Fermi surface, λ comes out within 1%, and the transition within 0.1 K. The full mesh's density of states is within 3% of the converged one. These numbers are from the run at 11, 33 and 89 Å. The phonons were calculated directly at none of the wavevectors that would double the primitive cell, so an instability there could be missed. The usual correction of the interpolated phonons, from a finer mesh of k-points, couldn't be had, so they are interpolated plainly, which can put λ a fifth or more off.", "The remaining notes are on the crystal's structure and ground state.", "The magnetic order is undecided, since the lowest states are too close to rank with confidence. DFT often gives a metal weak moments that the real one lacks, so this one's may not be real."]}, "run_times": {"this_property": ["r²SCAN single point, 2 runs (8 atoms): 7 s (100 k-points) and 20 s (960 k-points) on 4 vCPUs (AMD EPYC).", "r²SCAN relaxation (8 atoms, 450 k-points, 5 steps): 9 s on 16 vCPUs (AMD EPYC).", "r²SCAN DFPT electron–phonon coupling with its ground state, Boltzmann resistivity and Eliashberg equations (8 atoms, 405 k-points, 15-point q-mesh, 7,680-point fine k- and q-mesh): 28 min on 60 vCPUs (Intel Xeon).", "r²SCAN DFPT electron–phonon coupling with its ground state, Boltzmann resistivity and Eliashberg equations, stopped early after an imaginary phonon (8 atoms, 972 k-points, 36-point q-mesh): 7.5 min on 60 vCPUs (Intel Xeon).", "Together these used 36 vCPU-hours."]}}